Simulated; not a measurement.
{"formula": "Pd15ZnBi4", "space_group": "P4/mmm", "property": "plasma frequency and Fermi velocity", "method": {"name": "r²SCAN", "program": "The DFT code and BoltzTraP2 26.3.1", "known_error": "In our tests on 28 metals, its plasma frequencies missed the measured ones by 13% in the median and were mostly too high, most of all in the magnets Fe and FeSn, at 1.7 and 2.6 times the measured."}, "notes": ["BoltzTraP2 interpolated the bands from 2760 irreducible k-points. The sums over the Fermi surface are at 300 K, without spin–orbit coupling. The plasma frequency is Drude's, unscreened. All electrons are taken to have one mean free path λ, which isn't calculated. Correlations that make electrons heavier are left out."], "values": {"plasma_frequency_eV": 2.81, "rms_fermi_velocity_1e5_m_per_s": 3.41, "resistivity_times_mean_free_path_1e-16_ohm_m2": 23.9, "lowest_plasma_frequency_eV": 2.16, "highest_plasma_frequency_eV": 3.08, "resistivity_times_mean_free_path_along_best_axis_1e-16_ohm_m2": 20.1, "resistivity_times_mean_free_path_along_worst_axis_1e-16_ohm_m2": 38.4}, "structure": {"cell": {"a": 4.081, "c": 20.042}, "sites": [["Pd", "1a", 0, 0, 0], ["Pd", "2e", 0, 0.5, 0.5], ["Pd", "2g", 0, 0, 0.1968], ["Pd", "2g", 0, 0, 0.3986], ["Pd", "4i", 0, 0.5, 0.0904], ["Pd", "4i", 0, 0.5, 0.2958], ["Zn", "1c", 0.5, 0.5, 0], ["Bi", "2h", 0.5, 0.5, 0.187], ["Bi", "2h", 0.5, 0.5, 0.3962]], "relaxed_in": "r²SCAN", "starting_structure": "a calculated one from the Alexandria database"}, "ground_state": {"method": "r²SCAN", "program": "dft", "energy_above_hull_meV_per_atom": 10, "magnetic_order": "none"}, "notes_on_the_results": {"notes": ["The plasma frequency is 3.08 eV in the ab plane and 2.16 along c, with a root mean square of 2.81. On their own k-mesh, these sums have 0.43 states per eV and atom at the Fermi level.", "The resistivity times λ is 20.1 × 10⁻¹⁶ Ω m² in the ab plane and 38.4 along c, with a harmonic mean of 23.9."]}, "run_times": {"this_property": ["r²SCAN single point with band energies, 18 runs (20 atoms, 128 k-points): from 15 s (bands at 40 k-points) to 1.9 min (bands at 320 k-points) on 16 vCPUs, summing to 15 min.", "BoltzTraP2, band interpolation and Boltzmann transport, 6 runs (20 atoms, 12 bands): from 5 s (84 irreducible k-points) to 78 s (2,760 irreducible k-points) on 4 vCPUs (AMD EPYC), summing to 1.9 min.", "Together these used 4.3 vCPU-hours."]}}